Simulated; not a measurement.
{"material": "amorphous SiO₂/largely crystalline HfO₂ with an oxide layer of Tm, at 10.9×10¹⁴ cations/cm²", "family": "thinner and thicker dipole layers between amorphous silica and largely crystalline hafnia", "design": {"dopant": "Tm", "codopant": null, "share": 50, "cations": 12}, "added_cations_1e14_per_cm2": {"Tm": 10.88}, "method": "Learned potentials made this structure. NEP89 quenched the two films, and PET-MAD relaxed them, and then, with every mass set to 25 u, melted the middle of the stack at 5000 K, held it at 3200 K for 4.5 ps, cooled it to 1400 K in 9 ps and then to 100 K, and relaxed it. r²SCAN in our DFT code at 500 eV (PAW, Γ point, dipole correction) then relaxed it for up to 12 steps, towards 0.12 eV/Å. Atoms tagged 0 stayed where the potentials put them, and those tagged 2 moved as one body. The undoped stacks' and crystalline oxides' values were calculated beforehand in our DFT code, with the same PAW files. A threshold shift is the vacuum step of a blank, which is the same stack with a layer of HfO₂, less this stack's. The learned potential is poor for open 4f shells, so it melted Lu in place of Tm, and only the DFT relaxation tells the two apart. There Tm is trivalent, with its 4f electrons held in the core, so their levels are left out of the gap. The blank's layer has as many cations as this one. What HSE06 adds to the blank is taken from a blank with eight. No cell was tested for whether bonds still join the silica to the hafnia.", "check_against_measurements": "At this dose the method failed its check. With La, Al and Y, mean shifts from the blank were 0.37 V off, where predicting no shift gives 0.29, though the three came out in the measured order. From the stack with no layer, which wasn't the check's zero, they were 0.20 V off. The measured values were interpolated or scaled from other doses, and the other elements and quantities are unchecked at this one. No measured shift was compared for Tm.", "limits": "There is no silicon channel, gate metal or fixed charge, and the layer was put at the interface by hand. The potentials have no explicit long-range electrostatics. PET-MAD's energies favour large dipoles more than r²SCAN's do, so it probably exaggerates differences between layers. The slab's free faces can set its gap. The melt's height is fixed by an assumed volume for each oxide, which the added thickness mostly repeats.", "note": "This is one small glass. Its step scatters from glass to glass by 0.6 to 1.2 V, depending on the layer, so only the mean of many is a prediction. A state's shares are as our DFT code divides it among the atoms, and another division would give other shares.", "caution": "Some of these results are doubtful; see the notes after them.", "zero_of_the_shifts": "The blank only adds HfO₂ to HfO₂, which should shift nothing, yet its vacuum step lies 0.41 ± 0.05 V from that of the stack with no layer, for an unknown cause. So the zero of these shifts is unsure by about that much, and those from the blank were mostly more negative than the measured ones. This layer's mean shift is negative from the blank and positive from the stack with no layer, so the calculation doesn't show which way it moves a threshold.", "threshold_shift_of_all_cells_V": {"mean": -0.392, "standard_error": 0.08, "cells": 128, "mean_from_the_stack_with_no_layer": 0.018}, "r2SCAN": {"vacuum_step_hafnia_less_silica_eV": 0.317, "slab_gap_eV": 3.493, "highest_filled_state_shares": {"O": 0.95, "Si": 0.0, "Hf": 0.05, "Tm": 0.0}, "lowest_empty_state_shares": {"O": 0.68, "Si": 0.22, "Hf": 0.02, "Tm": 0.08}, "threshold_shift_V": -2.248, "largest_force_left_eV_per_angstrom": 0.076, "dopants": {"Tm": {"effective_coordination_number": 5.04, "oxygen_bond_angstrom": 2.2, "share_of_its_oxygens_on_Si": 0.45, "share_of_its_oxygens_on_Hf": 0.61}}, "Si_O_Si_bridges": 39, "oxygens_on_one_Si": 18, "O_O_bonds": 0}, "structure_from_the_learned_potentials": {"cell_angstrom": [10.5, 10.5, 30.0], "elements": "O O O Si O Si O Si O O O Si Si O Si O Si O O Si O O O Si Si O O O Si Si O Si O Si O Si O Si O Si O O Si O Si O O O O Si O O O O O O O O O O Si O Si O Si O O O O O Si O O O O O Hf O Hf Hf Hf Hf O O O O Hf O O Hf O O Hf O O Hf O O Hf O O O Hf O O O O Hf O Hf Hf O O O Hf O Hf O Hf O Hf O O Hf O O O O O O O O O O Hf Hf O Hf O Hf O O Hf O Tm O O Tm O O O O Tm Tm Tm O O Tm O Tm Tm Tm O O Tm O O O Tm Tm O O O O", "tags": "000101100101110000010110110111000110101010011011010010101100001101010001111121112211212122222212221121112121221222111212111222212112112122122112111111111111111111111111111111", "positions_angstrom": [[5.747, 2.725, 7.463], [1.735, 3.892, 5.494], [0.318, 4.396, 7.641], [6.288, 3.042, 8.936], [6.294, 5.914, 7.323], [3.845, 4.632, 10.198], [2.565, 4.381, 9.215], [0.259, 4.372, 6.013], [9.318, 0.576, 5.232], [2.198, 1.57, 14.205], [5.131, 6.697, 5.227], [9.957, 3.846, 11.761], [1.004, 4.847, 9.064], [10.257, 5.414, 15.675], [8.843, 1.992, 5.893], [10.344, 5.91, 5.61], [7.461, 5.685, 8.425], [9.013, 8.357, 5.872], [1.593, 8.544, 7.596], [7.267, 7.626, 13.025], [6.5, 4.325, 5.272], [5.363, 8.699, 9.803], [2.494, 0.503, 21.467], [5.953, 2.95, 5.874], [1.33, 8.047, 9.113], [7.017, 6.445, 14.057], [3.918, 0.04, 8.459], [0.118, 4.339, 10.32], [0.985, 6.199, 14.993], [4.052, 8.918, 8.812], [9.634, 3.344, 5.403], [9.035, 6.769, 6.074], [1.346, 0.962, 8.265], [9.16, 2.137, 16.672], [7.883, 0.269, 11.531], [6.416, 5.857, 5.693], [0.234, 8.678, 10.04], [2.049, 9.017, 6.114], [6.961, 1.743, 9.634], [10.226, 0.905, 8.296], [7.122, 6.568, 9.714], [4.352, 7.884, 7.566], [3.193, 3.701, 6.222], [1.118, 6.455, 9.109], [5.746, 7.132, 10.31], [0.735, 9.336, 5.256], [2.823, 8.394, 9.774], [6.048, 7.512, 11.836], [9.304, 1.963, 7.462], [8.273, 1.506, 10.572], [8.743, 6.346, 7.647], [9.842, 10.011, 7.569], [8.704, 2.83, 11.346], [4.4, 3.028, 5.309], [3.622, 8.091, 13.461], [3.531, 5.275, 6.703], [5.061, 3.611, 9.809], [4.512, 6.15, 10.013], [7.236, 1.981, 5.558], [2.794, 10.474, 6.221], [9.833, 9.723, 5.969], [7.792, 6.409, 5.119], [10.449, 9.009, 14.824], [6.57, 8.949, 13.732], [3.943, 6.858, 6.329], [9.644, 0.929, 9.822], [7.516, 4.09, 8.742], [9.319, 4.96, 12.693], [2.828, 7.73, 5.516], [3.059, 2.506, 7.344], [2.815, 0.906, 7.574], [8.795, 2.766, 15.163], [4.621, 3.671, 14.393], [9.309, 3.25, 17.822], [0.783, 6.576, 18.341], [2.609, 4.164, 16.386], [0.552, 5.862, 24.451], [2.294, 0.054, 17.795], [6.324, 6.279, 17.826], [7.886, 4.551, 20.825], [2.303, 8.527, 23.346], [7.551, 5.863, 24.451], [8.306, 0.76, 16.91], [7.4, 4.936, 19.018], [7.553, 7.115, 22.867], [9.834, 5.293, 20.226], [9.302, 8.526, 23.349], [3.895, 9.825, 19.578], [7.55, 4.391, 23.063], [5.799, 3.276, 23.353], [0.551, 9.642, 23.063], [9.3, 4.715, 24.878], [7.553, 0.611, 24.457], [7.55, 1.865, 22.875], [0.86, 1.627, 19.429], [0.552, 0.61, 24.457], [5.806, 9.964, 24.878], [2.302, 4.713, 24.88], [0.568, 3.361, 20.357], [9.146, 3.096, 21.194], [7.554, 9.644, 23.06], [2.211, 8.386, 21.097], [3.96, 7.741, 20.219], [0.221, 1.667, 16.328], [5.796, 1.907, 24.829], [7.662, 5.526, 16.567], [2.3, 7.155, 24.818], [7.369, 8.4, 20.311], [5.801, 7.158, 24.821], [4.05, 5.863, 24.449], [2.962, 10.179, 13.88], [4.048, 4.39, 23.061], [9.3, 9.962, 24.881], [9.303, 1.905, 24.829], [8.025, 9.292, 17.381], [4.41, 2.017, 19.947], [2.603, 5.73, 17.933], [2.299, 1.903, 24.832], [4.377, 0.488, 21.194], [5.799, 4.717, 24.875], [1.742, 10.335, 19.788], [2.334, 3.475, 21.249], [0.379, 9.065, 19.154], [2.299, 3.273, 23.356], [0.551, 7.114, 22.866], [4.052, 7.116, 22.865], [2.304, 9.961, 24.876], [4.148, 1.984, 17.002], [9.304, 7.156, 24.823], [7.295, 9.926, 19.128], [1.603, 4.044, 18.736], [0.551, 1.863, 22.874], [3.149, 5.876, 20.082], [1.353, 9.624, 15.313], [9.3, 3.275, 23.354], [4.146, 3.978, 20.299], [4.048, 1.864, 22.874], [5.804, 8.527, 23.346], [4.888, 6.015, 16.358], [4.054, 0.61, 24.456], [4.056, 9.643, 23.062], [5.923, 3.949, 21.219], [4.529, 3.844, 16.281], [0.552, 4.39, 23.064], [9.392, 5.389, 17.908], [0.353, 7.534, 14.128], [9.693, 8.645, 16.236], [8.437, 4.878, 14.627], [5.606, 9.03, 21.271], [8.184, 7.51, 18.527], [1.449, 9.436, 12.542], [9.695, 10.098, 13.889], [5.102, 7.796, 15.061], [0.379, 7.284, 20.48], [9.835, 9.527, 11.711], [4.615, 4.624, 18.397], [4.322, 0.366, 12.609], [5.907, 9.888, 11.937], [9.146, 8.296, 21.204], [1.906, 2.243, 17.459], [2.764, 3.582, 13.44], [4.402, 10.447, 17.471], [5.866, 7.042, 19.731], [8.621, 7.956, 12.274], [1.37, 8.56, 17.289], [6.295, 8.438, 16.858], [3.304, 7.71, 18.266], [2.008, 6.803, 16.093], [2.043, 7.402, 12.458], [0.068, 1.578, 14.216], [0.531, 2.957, 12.61], [4.092, 9.664, 15.555], [1.796, 5.548, 13.752], [3.342, 4.543, 11.685]]}, "structure_after_r2SCAN": {"cell_angstrom": [10.5, 10.5, 30.0], "elements": "O O O Si O Si O Si O O O Si Si O Si O Si O O Si O O O Si Si O O O Si Si O Si O Si O Si O Si O Si O O Si O Si O O O O Si O O O O O O O O O O Si O Si O Si O O O O O Si O O O O O Hf O Hf Hf Hf Hf O O O O Hf O O Hf O O Hf O O Hf O O Hf O O O Hf O O O O Hf O Hf Hf O O O Hf O Hf O Hf O Hf O O Hf O O O O O O O O O O Hf Hf O Hf O Hf O O Hf O Tm O O Tm O O O O Tm Tm Tm O O Tm O Tm Tm Tm O O Tm O O O Tm Tm O O O O", "tags": "000101100101110000010110110111000110101010011011010010101100001101010001111121112211212122222212221121112121221222111212111222212112112122122112111111111111111111111111111111", "positions_angstrom": [[5.747, 2.725, 7.463], [1.735, 3.892, 5.494], [0.318, 4.396, 7.641], [6.278, 3.056, 8.946], [6.294, 5.914, 7.323], [3.85, 4.682, 10.179], [2.578, 4.428, 9.184], [0.259, 4.372, 6.013], [9.318, 0.576, 5.232], [2.336, 1.712, 14.148], [5.131, 6.697, 5.227], [10.002, 3.891, 11.786], [1.006, 4.864, 9.066], [10.492, 5.588, 15.753], [8.843, 1.992, 5.893], [10.344, 5.91, 5.61], [7.461, 5.685, 8.425], [9.013, 8.357, 5.872], [1.593, 8.544, 7.596], [7.328, 7.67, 12.989], [6.5, 4.325, 5.272], [5.385, 8.712, 9.781], [2.688, 0.888, 21.482], [5.953, 2.95, 5.874], [1.327, 8.06, 9.116], [7.129, 6.509, 14.037], [3.918, 0.04, 8.459], [0.145, 4.336, 10.316], [1.182, 6.403, 15.054], [4.062, 8.921, 8.812], [9.634, 3.344, 5.403], [9.035, 6.769, 6.074], [1.346, 0.962, 8.265], [9.372, 2.402, 16.713], [7.935, 0.33, 11.539], [6.416, 5.857, 5.693], [0.248, 8.753, 10.008], [2.049, 9.017, 6.114], [6.97, 1.773, 9.654], [10.226, 0.905, 8.296], [7.143, 6.587, 9.703], [4.352, 7.884, 7.566], [3.193, 3.701, 6.222], [1.085, 6.476, 9.107], [5.773, 7.155, 10.309], [0.735, 9.336, 5.256], [2.834, 8.388, 9.764], [6.08, 7.527, 11.827], [9.304, 1.963, 7.462], [8.298, 1.575, 10.591], [8.743, 6.346, 7.647], [9.842, 10.011, 7.569], [8.726, 2.906, 11.348], [4.4, 3.028, 5.309], [3.742, 8.259, 13.44], [3.531, 5.275, 6.703], [5.045, 3.627, 9.803], [4.545, 6.181, 9.969], [7.236, 1.981, 5.558], [2.794, 10.474, 6.221], [9.833, 9.723, 5.969], [7.792, 6.409, 5.119], [10.515, 9.145, 14.828], [6.653, 9.011, 13.685], [3.943, 6.858, 6.329], [9.657, 0.983, 9.818], [7.516, 4.09, 8.742], [9.428, 5.061, 12.687], [2.828, 7.73, 5.516], [3.059, 2.506, 7.344], [2.815, 0.906, 7.574], [8.967, 2.962, 15.189], [4.722, 3.873, 14.417], [9.454, 3.535, 17.837], [0.981, 6.954, 18.358], [2.803, 4.461, 16.444], [0.762, 6.303, 24.465], [2.468, 0.372, 17.804], [6.528, 6.541, 17.881], [8.085, 4.923, 20.843], [2.512, 8.967, 23.36], [7.76, 6.304, 24.465], [8.573, 0.991, 16.924], [7.591, 5.201, 19.02], [7.762, 7.556, 22.881], [9.988, 5.69, 20.264], [9.511, 8.967, 23.363], [4.102, 10.205, 19.598], [7.759, 4.832, 23.077], [6.008, 3.716, 23.367], [0.76, 10.082, 23.077], [9.509, 5.156, 24.892], [7.762, 1.051, 24.471], [7.759, 2.305, 22.889], [1.09, 1.987, 19.478], [0.761, 1.05, 24.471], [6.015, 10.404, 24.892], [2.511, 5.153, 24.894], [0.761, 3.709, 20.406], [9.34, 3.473, 21.208], [7.763, 10.084, 23.074], [2.417, 8.783, 21.096], [4.168, 8.124, 20.229], [0.448, 1.991, 16.362], [6.006, 2.348, 24.843], [7.902, 5.882, 16.594], [2.509, 7.596, 24.832], [7.566, 8.748, 20.355], [6.01, 7.598, 24.835], [4.259, 6.303, 24.463], [3.048, 10.325, 13.841], [4.257, 4.83, 23.075], [9.509, 10.402, 24.895], [9.512, 2.346, 24.843], [8.182, 9.548, 17.413], [4.553, 2.42, 19.971], [2.778, 6.067, 17.987], [2.508, 2.343, 24.846], [4.555, 0.891, 21.214], [6.008, 5.158, 24.889], [1.938, 10.675, 19.807], [2.529, 3.896, 21.266], [0.577, 9.411, 19.157], [2.508, 3.713, 23.37], [0.76, 7.555, 22.88], [4.261, 7.556, 22.88], [2.513, 10.401, 24.89], [4.34, 2.258, 17.017], [9.513, 7.596, 24.837], [7.463, 10.234, 19.13], [1.675, 4.43, 18.751], [0.76, 2.303, 22.888], [3.335, 6.26, 20.083], [1.374, 9.908, 15.253], [9.509, 3.715, 23.369], [4.354, 4.361, 20.354], [4.258, 2.304, 22.888], [6.013, 8.967, 23.361], [5.122, 6.252, 16.373], [4.263, 1.05, 24.47], [4.265, 10.083, 23.076], [6.129, 4.314, 21.248], [4.706, 4.121, 16.311], [0.761, 4.83, 23.078], [9.624, 5.694, 17.952], [0.47, 7.68, 14.159], [9.824, 8.806, 16.266], [8.642, 5.075, 14.701], [5.808, 9.402, 21.282], [8.352, 7.808, 18.583], [1.525, 9.533, 12.512], [9.713, 10.171, 13.868], [5.206, 8.024, 15.108], [0.573, 7.657, 20.511], [9.885, 9.612, 11.714], [4.785, 4.935, 18.432], [4.389, 0.469, 12.53], [5.955, 9.933, 11.908], [9.36, 8.714, 21.219], [2.103, 2.581, 17.536], [2.866, 3.73, 13.494], [4.578, 10.691, 17.452], [6.06, 7.359, 19.774], [8.654, 8.015, 12.191], [1.551, 8.896, 17.287], [6.426, 8.782, 16.851], [3.505, 8.08, 18.254], [2.209, 7.1, 16.091], [2.171, 7.513, 12.455], [0.205, 1.633, 14.284], [0.57, 2.998, 12.624], [4.141, 9.879, 15.533], [1.952, 5.722, 13.803], [3.342, 4.655, 11.666]]}, "notes_on_the_results": {"known_limit": "Where our DFT code holds a lanthanide's 4f shell in the core, it uses pslibrary's PAW files with an added f projector. That projector was set by agreement with VASP, so a repeat in VASP isn't wholly independent. "}, "run_times": ["melt and quench of 2 cells with the learned potential PET-MAD, 64 runs (174 atoms): 3,238 to 5,021 s each on 4 vCPUs (AMD EPYC).", "r²SCAN relaxation in our DFT code, 128 runs (174 atoms): 156 to 1,093 s each on 16 vCPUs (AMD EPYC, Intel Xeon).", "HSE06 single point in our DFT code, 4 runs (174 atoms): 609 to 1,750 s each on 16 vCPUs (AMD EPYC, Intel Xeon)."]}